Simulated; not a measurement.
{"formula": "Ca6Cu2Ga", "space_group": "Immm", "property": "electric field gradients and quadrupole couplings", "method": {"name": "r²SCAN", "program": "dft", "known_error": "In our tests on 74 crystals, 83 quadrupole couplings of various elements lay typically 10% from the measured ones, and within 25% four times in five, though small ones can be far off."}, "notes": ["The gradients are for atoms at rest. Vzz is the tensor's principal value of largest size. A coupling is the size of eQVzz/h, for the isotope's tabulated quadrupole moment Q (Stone, IAEA, INDC(NDS)-0833, 2021). A site's number counts its element's sites in the structure's order."], "structure": {"cell": {"a": 9.678, "b": 10.072, "c": 10.639}, "sites": [["Ca", "8l", 0, 0.3086, 0.2392], ["Ca", "8m", 0.2016, 0, 0.1722], ["Ca", "8n", 0.2796, 0.3189, 0], ["Cu", "4g", 0, 0.13, 0], ["Cu", "4i", 0, 0, 0.3861], ["Ga", "2b", 0, 0.5, 0.5], ["Ga", "2d", 0.5, 0, 0.5]], "relaxed_in": "r²SCAN", "starting_structure": "a calculated one from the Alexandria database"}, "values": {"sites": {"Ca1": {"Vzz_1e21_V_per_m2": 1.91, "asymmetry": 0.34, "isotope": "43Ca", "quadrupole_coupling_size_MHz": 1.88, "highest_NQR_line_MHz": 0.399}, "Ca2": {"Vzz_1e21_V_per_m2": -1.28, "asymmetry": 0.09, "isotope": "43Ca", "quadrupole_coupling_size_MHz": 1.27, "highest_NQR_line_MHz": 0.271}, "Ca3": {"Vzz_1e21_V_per_m2": -1.04, "asymmetry": 0.63, "isotope": "43Ca", "quadrupole_coupling_size_MHz": 1.02, "highest_NQR_line_MHz": 0.21}, "Cu1": {"Vzz_1e21_V_per_m2": -4.02, "asymmetry": 0.27, "Vzz_axis": "along b (towards a neighbouring Cu)", "isotope": "63Cu", "quadrupole_coupling_size_MHz": 21.4, "highest_NQR_line_MHz": 10.8}, "Cu2": {"Vzz_1e21_V_per_m2": 2.62, "asymmetry": 0.19, "Vzz_axis": "along a", "isotope": "63Cu", "quadrupole_coupling_size_MHz": 14.0, "highest_NQR_line_MHz": 7.02}, "Ga1": {"Vzz_1e21_V_per_m2": -4.95, "asymmetry": 0.57, "isotope": "69Ga", "quadrupole_coupling_size_MHz": 20.5, "highest_NQR_line_MHz": 10.8}, "Ga2": {"Vzz_1e21_V_per_m2": 5.6, "asymmetry": 0.33, "isotope": "69Ga", "quadrupole_coupling_size_MHz": 23.2, "highest_NQR_line_MHz": 11.8}}}, "ground_state": {"method": "r²SCAN", "program": "dft", "energy_above_hull_meV_per_atom": 49, "magnetic_order": "none"}, "notes_on_the_results": {"notes": ["By Löwdin's projections, Cu1's d orbitals hold 9.78 electrons, and dxy + dx²−y² − (dxz + dyz)/2 − dz² is +0.01, with z along the axis of Vzz; Cu2's d orbitals hold 9.79 electrons, and dxy + dx²−y² − (dxz + dyz)/2 − dz² is 0.00, with z along the axis of Vzz. These counts move charge from anions to cations, so they compare only between sites with like neighbours, and to about 0.03 electron. A positive imbalance makes Vzz more positive, but uneven p orbitals, which aren't counted, often outweigh it.", "At Ca1, Ca2, Ca3, Ga1 and Ga2, a coarser mesh of k-points may change the gradient by up to a quarter, or by 0.04 × 10²¹ V/m² where it is small."]}, "run_times": {"this_property": ["r²SCAN single point with electric field gradients, 2 runs (18 atoms): 16 s (192 k-points) and 56 s (384 k-points) on 16 vCPUs.", "r²SCAN single point (18 atoms, 192 k-points): 22 s on 16 vCPUs (AMD EPYC).", "Together these used 25 vCPU-minutes."]}}